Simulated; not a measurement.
{"formula": "Mo2N", "space_group": "I4_1/amd", "property": "dilute substitutional solute", "of": {"solute": "Si"}, "method": {"name": "r²SCAN supercell, relaxed in a fixed cell and corrected for its strain", "program": "dft", "known_error": "In pure non-magnetic metals, plain r²SCAN missed 22 measured heats of solution by 0.13 eV on average and up to 0.5, 32 changes of volume by 0.6 Å³ and up to 3.8, with transition metals' the worst, and 18 bindings with a vacancy by 0.07 eV and up to 0.2, and all three heats at saturation were 0.3 to 0.7 eV too high; no compound was checked."}, "notes": ["One atom of Si took the place of one of Mo or N in a supercell of 72 atoms that repeats every 9.9 Å, and the atoms were relaxed in the fixed cell. Each of two unlike sites was calculated.", "No site between the atoms was calculated. Each relaxation kept its starting symmetry, so a lower form with less would have been missed. Zero-point motion and the entropy of vibrations are left out.", "The remaining notes are on the crystal's structure and ground state.", "A real form can lie above another if it is made at high pressure or temperature. DFT can also misrank two forms, as r²SCAN puts rutile above anatase, and hcp Co above bcc."], "caution": "The crystal's structure or ground state is in some doubt; see the notes after the results.", "structure": {"origin_choice": 2, "cell": {"a": 4.256, "c": 7.922}, "sites": [["Mo", "8e", 0, 0.25, 0.1386], ["N", "4a", 0, 0.75, 0.125]], "relaxed_in": "r²SCAN", "starting_structure": "a measured one from the Crystallography Open Database"}, "values": {"replaces": "Mo", "heat_of_solution_from_its_element_eV": 0.81, "chemical_potential_of_the_replaced_atom_for_that_heat_from_its_element_eV": 0.0, "heat_of_solution_at_saturation_eV": 2.48, "change_of_volume_Å3_per_solute_atom": -1.7}, "ground_state": {"method": "r²SCAN", "program": "dft", "energy_above_hull_meV_per_atom": 44, "magnetic_order": "none"}, "notes_on_the_results": {"notes": ["Its heat of solution on Mo is 0.81 eV, counted from Si (space group Fd-3m). That is for the growth of the host that favours the solute most, with a chemical potential, counted from the element at 0 K, of 0.00 eV for Mo, in equilibrium with solid Mo₅N₆ (structure by analogy). It would be 3.05 eV on N, in the growth that favours each. At saturation the heat on Mo is 2.48 eV, with chemical potentials, counted from the elements at 0 K, of −1.67 eV for Si and 0.00 eV for Mo, in equilibrium with elemental Mo and solid MoSi₂N₄ from our own calculations. The higher that is, the less dissolves. The host lies 44 meV per atom above its competing phases, which set the chemical potentials. Its own atoms' are on average that much higher, and one element's may be several times that, which would shift the heats.", "Relaxing moves the nearest atoms: 3 N by between 0.34 Å inwards and 0.15 Å outwards. By the cell's stress and the host's bulk modulus, each atom of Si would shrink the crystal by 1.7 Å³, or 14% of a mean atom's volume. No moment was put on the solute.", "The remaining notes are on the crystal's structure and ground state.", "Another structure of this formula, one built by analogy with a form of Tc₂N, in space group P6_3/mmc, lies 25 meV per atom below the crystal."]}, "run_times": {"this_property": ["Choice of a supercell: 2 s on 16 vCPUs (Intel Xeon).", "r²SCAN single point, 9 runs: from 18 s (6 atoms, 2,160 k-points) to 6.0 min (72 atoms, 180 k-points) on 16 vCPUs (AMD EPYC), summing to 28 min.", "r²SCAN relaxation in a fixed cell, 4 runs (72 atoms, 3×3×3 k-mesh): from 2.9 min (8 steps) to 3.7 min (12 steps) on 16 vCPUs (AMD EPYC), summing to 13 min.", "Together these used 11 vCPU-hours.", "Its runs, timed or not, include those on the perfect crystal, but not any shared ones behind its elements' energies and its competing phases."]}}